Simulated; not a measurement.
{"material": "Pm-3m HoRh(110) on Fm-3m Ca(110)", "family": "joints between two conductors", "design": {"substrate": "Ca", "film": "HoRh", "fit": 1}, "method": "One abrupt interface between two stoichiometric slabs in vacuum, at 0 K, with the film strained to the substrate. Indices are on the axes of each space group's standard setting. Each crystal was relaxed beforehand in r²SCAN+rVV10 in VASP. The learned potential PET-MAD ranked its faces and endings, and with D3 chose the arrangement, and but for magnetic metals and some other magnets set the film's thinning and inner displacements and each slab's far face, which DFT holds as they are. r²SCAN+rVV10 in our DFT code (PAW, 480 eV, dipole correction) relaxed up to 6 Å on each side of the interface, and the same atoms of each slab alone, for up to three pairs of endings. The values are those of the pair with the highest work of separation less the cost of its two cuts, which is the potential's less what the bare slabs gain in DFT.", "check_against_measurements": {"summary": "The works were compared with published values for 30 pairs. The 6 pairs of solid elements, whose values rest on estimated surface energies, were 0.27 J/m² off (root mean square), but the 24 of a metal on a carbide, nitride or boride, mostly measured as liquid drops and then raised by 28% (the median by which the solid metals' calculated surface energies exceed their liquids' measured surface tensions), were 1.3 J/m² too high on average, and their differences hardly beat predicting none (1.15 against 1.26 J/m²). The work functions of 41 faces, nearly all of elements, were 0.31 eV off, and 0.11 eV too low on average. Works between other compounds, and the distance, are unchecked. About a fifth of the library was added after this comparison: most of its magnets, ordered alloys and semimetals, every crystal of over 24 atoms, and those with Pr, Nd or a noble gas.", "properties": {"work of separation": {"bar": "missed, with an error in a change of 1.18 J/m², against a bar of 0.45 and 1.44 for predicting no change", "least_change_taken_as_resolved": "1.45 J/m²"}, "contact potential": {"bar": "missed, with an error in a change of 0.41 eV, against a bar of 0.30 and 0.82 for predicting no change", "least_change_taken_as_resolved": "0.45 eV"}}}, "known_limit": "Where our DFT code holds a lanthanide's 4f shell in the core, it uses pslibrary's PAW files with an added f projector. That projector was set by agreement with VASP, so a repeat in VASP isn't wholly independent.", "warnings": ["The 4f electrons of Ho are held in the core, as for a trivalent atom, by pslibrary's PAW files with an added f projector that was set by agreement with VASP.", "Nothing tests how far the two crystals would react in time, or whether this interface could be grown. Other faces, endings or oxygen contents can give very different values."], "caution": "Some of these results are doubtful; see the notes after them.", "substrate": {"formula": "Ca", "space_group": "Fm-3m", "lattice_lengths_A": [5.555, 5.555, 5.555], "face": "(110)", "cells_in_the_ending": 1, "outer_planes_before_relaxing": "Ca, Ca at 2.0 Å", "bare_work_function_eV": 2.93}, "film": {"formula": "HoRh", "space_group": "Pm-3m", "lattice_lengths_A": [3.374, 3.374, 3.374], "face": "(110)", "cells_in_the_ending": 1, "outer_planes_before_relaxing": "HoRh, HoRh at 2.4 Å", "on_the_relaxed_bare_face": "each element's outermost atom lies at a depth of 0.0 Å for Ho and 0.3 Å for Rh", "note": "The lattice lengths are the unstrained crystal's, and the bare levels the strained film's.", "bare_work_function_eV": 3.76}, "fit": "4 cells of HoRh(110) on 3 of Ca(110), with [001] along [1-1-2], in 65.5 Å² and 58 atoms; the film is strained by +0.8% and +0.8% in the plane and −0.7% along its normal", "values": {"work_of_separation_J_per_m2": 1.65, "shortest_distance_across_A": 2.95, "contact_potential_eV": 0.82}, "standard_errors": {}, "definitions": {"work_of_separation_J_per_m2": "The energy to part the interface into two relaxed slabs, with the film still strained.", "shortest_distance_across_A": "The shortest distance between an atom of the substrate and one of the film.", "contact_potential_eV": "The film's work function less the substrate's, on the bare faces that join."}, "search": ["the learned potential PET-MAD, with D3's dispersion, relaxed 32 placings, and has a work of separation of 1.64 J/m² for this one", "HoRh ends, before relaxing and in one cell of its face, in HoRh, HoRh at 2.4 Å", "the potential has no spin, and was given Y in place of Ho"], "other_endings": [], "bonding": "shortest distance across 2.95 Å (Rh–Ca, the film's atom first); contacts within 1.17 times their covalent radii and 0.7 Å of both atoms' shortest: Rh–Ca 12.2 per nm² at 2.95–3.12 Å, Ho–Ca 15.3 per nm² at 3.20–4.23 Å", "structure": {"cell_A": [[3.928, 5.555, 0.0], [-7.856, 5.555, 0.0], [0.0, 0.0, 35.84]], "symbols": "Ca Ca Ca Ca Ca Ca Ca Ca Ca Ca Ca Ca Ca Ca Ca Ca Ca Ca Ho Rh Ho Rh Ho Rh Ho Rh Ho Rh Ho Rh Ho Rh Ho Rh Ho Rh Ho Rh Ho Rh Ho Rh Ho Rh Ho Rh Ho Rh Ho Rh Ho Rh Ho Rh Ho Rh Ho Rh", "substrate_atoms": 18, "positions_from_the_learned_potential_A": [[-1.97, 8.33, 7.11], [-3.93, 5.55, 9.0], [-1.96, 8.33, 10.93], [-3.87, 5.7, 12.99], [-1.32, 8.23, 14.68], [-4.38, 6.6, 16.72], [1.96, 2.77, 7.11], [-3.93, 11.1, 9.0], [-5.89, 8.33, 10.93], [-3.92, 11.0, 12.99], [1.48, 2.88, 14.7], [-3.26, 10.11, 16.71], [-1.97, 2.77, 7.11], [-0.0, 5.55, 9.0], [-1.96, 2.78, 10.93], [0.03, 5.53, 12.75], [-1.31, 4.45, 16.52], [1.47, 6.65, 16.51], [-0.9, 8.32, 28.73], [-1.87, 2.76, 28.47], [1.07, 6.93, 26.27], [-3.84, 4.15, 26.35], [-0.9, 8.31, 23.87], [-1.88, 2.76, 23.87], [1.02, 6.97, 21.46], [-3.86, 4.13, 21.47], [-0.9, 8.31, 18.83], [-1.88, 2.76, 19.05], [3.03, 5.54, 28.73], [-5.8, 5.54, 28.47], [-2.86, 9.71, 26.27], [0.09, 1.37, 26.35], [3.03, 5.54, 23.87], [-5.81, 5.54, 23.87], [-2.83, 9.68, 21.46], [0.09, 1.39, 21.46], [2.99, 5.56, 19.28], [-5.81, 5.55, 19.13], [-2.86, 5.54, 28.73], [0.09, 5.54, 28.47], [-0.89, 4.15, 26.27], [-1.88, 6.92, 26.35], [-2.86, 5.54, 23.87], [0.09, 5.54, 23.87], [-0.85, 4.11, 21.46], [-1.86, 6.94, 21.47], [-2.83, 5.51, 19.29], [0.08, 5.54, 19.05], [1.07, 2.76, 28.73], [-3.84, 8.31, 28.47], [-4.82, 6.93, 26.27], [2.05, 4.15, 26.35], [1.07, 2.76, 23.87], [-3.84, 8.31, 23.87], [-4.86, 6.96, 21.46], [2.03, 4.13, 21.47], [1.05, 2.76, 18.83], [-3.84, 8.32, 19.1]], "relaxed_positions_A": [[-1.97, 8.33, 7.11], [-3.93, 5.55, 9.0], [-1.96, 8.33, 10.93], [-3.87, 5.73, 13.02], [-1.28, 8.25, 14.66], [-4.4, 6.61, 16.75], [1.96, 2.77, 7.11], [-3.93, 11.1, 9.0], [-5.89, 8.33, 10.93], [-3.93, 10.95, 13.02], [1.43, 2.86, 14.68], [-3.26, 10.1, 16.74], [-1.97, 2.77, 7.11], [-0.0, 5.55, 9.0], [-1.96, 2.78, 10.93], [0.02, 5.53, 12.74], [-1.33, 4.44, 16.53], [1.46, 6.64, 16.53], [-0.91, 8.32, 28.68], [-1.88, 2.76, 28.42], [1.06, 6.93, 26.21], [-3.85, 4.15, 26.3], [-0.91, 8.32, 23.82], [-1.89, 2.76, 23.82], [1.0, 6.97, 21.44], [-3.86, 4.13, 21.47], [-0.9, 8.31, 18.87], [-1.89, 2.76, 19.09], [3.02, 5.55, 28.68], [-5.81, 5.54, 28.42], [-2.87, 9.71, 26.21], [0.08, 1.38, 26.3], [3.02, 5.54, 23.82], [-5.82, 5.54, 23.82], [-2.83, 9.68, 21.44], [0.09, 1.4, 21.46], [2.98, 5.56, 19.31], [-5.81, 5.55, 19.15], [-2.87, 5.55, 28.68], [0.08, 5.54, 28.42], [-0.9, 4.16, 26.21], [-1.89, 6.93, 26.3], [-2.87, 5.54, 23.82], [0.08, 5.54, 23.82], [-0.85, 4.11, 21.45], [-1.87, 6.95, 21.46], [-2.83, 5.52, 19.32], [0.07, 5.54, 19.09], [1.06, 2.77, 28.68], [-3.85, 8.32, 28.42], [-4.83, 6.93, 26.21], [2.04, 4.15, 26.3], [1.06, 2.76, 23.82], [-3.85, 8.32, 23.82], [-4.88, 6.96, 21.44], [2.02, 4.13, 21.46], [1.04, 2.77, 18.88], [-3.85, 8.33, 19.13]], "largest_force_eV_per_A": 0.01}, "notes_on_the_results": {"warnings": ["The joined cell has rearranged, moving an atom of Ca in Ca by 2.4 Å, and another search could end elsewhere.", "In the joined cell, through much of the slab of Ca, some distances between neighbours have changed by about 0.6 Å beyond any strain, so it may no longer have the structure that is named."]}, "run_times": ["structure search with the learned potential PET-MAD and D3 (58 atoms): 80 s on 16 vCPUs (Intel Xeon).", "r²SCAN+rVV10 relaxation of a slab in our DFT code, 2 runs (40 to 58 atoms): 86 to 219 s each on 16 vCPUs (AMD EPYC, Intel Xeon).", "r²SCAN+rVV10 single point of a slab in our DFT code, 2 runs (40 to 58 atoms): 56 to 210 s each on 16 vCPUs (AMD EPYC).", "r²SCAN+rVV10 relaxation of a slab in our DFT code (18 atoms): 54 s on 16 vCPUs (AMD EPYC).", "r²SCAN+rVV10 single point of a slab in our DFT code (18 atoms): 37 s on 16 vCPUs (AMD EPYC)."]}